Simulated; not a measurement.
{"formula": "NbCo2Ni", "space_group": "P4/mmm", "property": "magnetic ground state among collinear orders", "method": {"name": "r²SCAN", "program": "dft", "known_error": "On metals of V to Ni other than oxides and halides in our tests, it told rightly whether a magnet has a net moment or is an antiferromagnet in 82 of 96, made strong magnets' net moments 14% too large on average, and gave moments to 13 of 22 that have no magnetic order. Its competing phases and elements may have used any of our builds. Put on one zero, their energies agreed within 0.13 meV per atom in nine of ten, but about one magnetic run in fifty ended in another state."}, "notes": ["The moments are spins alone, and a site's is that within a sphere whose radius is about 0.4 of its atom's shortest bond.", "Moments that are too large can reverse the polarisation's sign, as they do in iron.", "r²SCAN puts the magnetic metals Cr, Fe and Co too low in energy beside many of their compounds, so one that has been made can seem unstable, most of all where that element is among its competing phases.", "In our tests r²SCAN made most magnetic metals' net moments too large, a few by over half. A weak moment can be several times too large, and even a large one may not be real."], "caution": "Some of these results are doubtful; see the notes after them.", "structure": {"cell": {"a": 3.663, "c": 3.542}, "sites": [["Nb", "1a", 0, 0, 0], ["Co", "2e", 0, 0.5, 0.5], ["Ni", "1c", 0.5, 0.5, 0]], "relaxed_in": "r²SCAN", "starting_structure": "a calculated one from the Alexandria database"}, "values": {"magnetic_order": "ferromagnetic", "kind_of_order_is_decided_in_this_method": true, "net_moment_μB_per_formula_unit": 0.88, "magnetisation_T": 0.22, "site_moments_μB": {"Nb": -0.26, "Co": 0.68, "Ni": 0.09}, "spin_polarisation_at_fermi_level_percent": -78, "list_of_orders": [{"order": "parallel spins", "energy_meV_per_magnetic_atom": 0}, {"order": "spins opposed in 1/4 of the Co–Co pairs at 2.59 Å, half at 3.54 Å and half at 3.66 Å (0.1 μB on Nb)", "energy_meV_per_magnetic_atom": 38}, {"order": "spins opposed in half of the Co–Co pairs at 2.59 Å, none at 3.54 Å and half at 3.66 Å (0.1 μB on Nb)", "energy_meV_per_magnetic_atom": 42}]}, "ground_state": {"method": "r²SCAN", "program": "dft", "energy_above_hull_meV_per_atom": 38}, "notes_on_the_results": {"notes": ["By their coarse meshes of k-points, the list's energies can be several meV off.", "The polarisation is averaged over about 0.1 eV, and is negative since it favours the minority spin.", "Another structure of this formula, one built by analogy with a form of VCo₂Ni, in space group R-3m, lies 24 meV per atom below the crystal.", "The opposed moments on Nb are too small to count in the order's name, and over 0.5 μB they would make it ferrimagnetic.", "This is the lowest state found from 11 collinear starts. The list's distances and energies, per Co, are from rougher runs with fewer k-points, on the structure relaxed from parallel spins. With the two compared states relaxed and with the full k-points, the best other state of short period (spins opposed in none of the Co–Co pairs at 2.59 Å, all at 3.54 Å and none at 3.66 Å) lies 54 meV per Co higher. An order that turns over less often, as with two layers up and two down, or unevenly, as with one spin in four, lies closer to parallel spins, at +38 meV per Co in the rougher runs, but isn't counted as the best other state. At least one more order whose period is longer than the shortest in its direction lies closer too, and isn't counted either. The list leaves out further states, from +56 up."]}}